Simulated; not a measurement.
{"formula": "Ba3Si6O12N2", "space_group": "P-3", "property": "band gap under pressure", "method": {"name": "r²SCAN, from cells of slightly less and more volume with the shape and atoms relaxed, at 0 K", "program": "dft", "known_error": "In our tests of r²SCAN on nine mostly stiff crystals without moments, the gap's dE/d ln V was on average 1.0 eV from the measured one and its dE/dP 7 meV per GPa, though a soft crystal's error per GPa can be many times that."}, "notes": ["The remaining notes are on the crystal's structure and ground state.", "The gap in r²SCAN is typically 20 to 30% too narrow, by our tests."], "structure": {"cell": {"a": 7.521, "c": 6.487}, "sites": [["Ba", "1a", 0, 0, 0], ["Ba", "2d", "1/3", "2/3", 0.102], ["Si", "6g", 0.1713, 0.4068, 0.6103], ["O", "6g", 0.0154, 0.3178, 0.4101], ["O", "6g", 0.0615, 0.3607, 0.8283], ["N", "2d", "1/3", "2/3", 0.5647]], "relaxed_in": "r²SCAN", "starting_structure": "a calculated one from the Materials Project"}, "values": {"gap_slope_with_pressure_meV_per_GPa": 41.1, "gap_slope_with_log_volume_eV": -3.1, "least_direct_gap_slope_with_log_volume_eV": -4.06, "hydrostatic_bulk_modulus_GPa": 75.5}, "ground_state": {"method": "r²SCAN", "program": "dft", "energy_above_hull_meV_per_atom": 0, "band_gap_eV": 5.33, "magnetic_order": "none"}, "notes_on_the_results": {"notes": ["With 2% less and more volume (steps of 0.02 in ln V), and the shape and atoms relaxed, the pressure changes by +1.58 and −1.44 GPa, which is a bulk modulus of 75.5 GPa. Each 1% of volume changes a by 0.25% and c by 0.50%.", "The r²SCAN gap changes by +60 meV when squeezed and by −64 meV when stretched, so dE/d ln V is −3.10 eV and dE/dP is 41.1 meV per GPa.", "The least direct gap changes by +79 meV when squeezed and by −84 meV when stretched, so its dE/d ln V is −4.06 eV and its dE/dP is 53.8 meV per GPa."]}, "run_times": {"this_property": ["r²SCAN relaxation in a fixed cell, 5 runs (23 atoms, 150 k-points): from 7 s (2 steps) to 23 s (5 steps) on 16 vCPUs (AMD EPYC), summing to 75 s.", "r²SCAN single point with band energies, 3 runs (23 atoms, 36 k-points, bands at 26 k-points): 7 to 8 s each on 16 vCPUs (AMD EPYC), summing to 22 s.", "Together these used 26 vCPU-minutes."]}}